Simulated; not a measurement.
{"title": "Selective deposition: binding and first reactions of triazole [1,2,4-triazole] on amorphous HfO₂ with 6.7 OH per nm²", "notation": "A star marks what is bound to the surface.", "series": [{"series": "Selective deposition: triazole [1,2,4-triazole] on each surface", "what_changes": "the surface"}, {"series": "Selective deposition: each inhibitor on amorphous HfO₂ with 6.7 OH per nm²", "what_changes": "the inhibitor"}], "method": {"slab": "The slab was cut from a glass that the learned potential PET-MAD-S 1.6 quenched from the melt, and that r²SCAN+rVV10 relaxed to zero stress. Its lower part is held, and carries three split water molecules. That potential placed the water, and annealed the slab, and r²SCAN+rVV10 then chose among several forms. For this record DFT relaxed all but the 49 held atoms of the slab's 105 (Hf₂₈H₁₄O₆₃), in a periodic cell of 11.05 by 10.82 Å at 92° (1.19 nm²) that is 32.5 Å high.", "dft": "Plane-wave PAW DFT, with a cutoff of 540 eV (around which the plane waves fade out), the Γ point alone, Gaussian smearing of 0.01 eV and a dipole correction. Each gas is one molecule in a box, at the same cutoff. Structures were converged on r²SCAN+rVV10's own forces, to 0.03 eV/Å unless a doubt says otherwise, by our optimiser, in which a learned potential only chooses the next point. Each energy is then a single point with a search for lower electronic states, magnetic ones included. The values in HSE06-D3(BJ), optB88-vdW, rev-vdW-DF2 and ωB97M-V are such single points on r²SCAN+rVV10's structures, and not those methods' own minima or saddles.", "search_for_poses": "Poses of the whole molecule were proposed by the learned potential PET-MAD-S 1.6.0 and another learned potential, from 240 starts and by brief heating. DFT relaxed 6 of the lowest. The bound state is the lowest that stayed whole, of those and of the reactions' own starts, and a lower one may exist.", "search_for_reactions": "The sorts of reaction were chosen by rule, from the molecule's groups and the face's sites. Each was searched with the potential PET-MAD (PET-MAD-S 1.6, learned from r²SCAN without spin), with D3(BJ) added, from many docked starts at a few sites of each kind and from the lowest poses, by climbing from half-made bonds and by driving them. A second search with a learned potential proposed further paths. DFT followed the likeliest paths of the likeliest sorts, going by their tops and by how firmly their products are held. A product is its own path's, and a lower one may lie at another site. A saddle has a negative curvature in DFT, and was followed down on both sides. No barrier was searched for between the gas, the bound state and a path's own start. A lower path, or another reaction altogether, may exist.", "warnings": "The optimiser's points go through the program's interface for dynamics, which can warn of a trajectory's energy whenever the search jumps to an unrelated structure. A real change of electronic state at a given structure shows against its single point, and is then listed as a doubt.", "states": "All of these are r²SCAN+rVV10's, unless a key names another method. An atom's number is its place in the cell, and a bonded neighbour is any atom within about 1.3 times the sum of the covalent radii, which at a saddle can be a mere contact. Energies count from the surface before the step, with any arriving gas far away. An imaginary wavenumber is from DFT's curvature along a direction that the optimiser's model gave, so its size is a lower limit. A slab's gap and edges are those of the whole thin slab at its k-points, surface states and underside included, so they aren't the material's own. Where a molecule has no bound empty level, its LUMO is a state of its box. The dipole is the whole cell's, and is positive where its positive end is on top. Lists of vibrations hold the other atoms still, and so can give a smaller imaginary one. Positions are those of the molecule and the atoms that hold it, with the vacuum along +z."}, "known_errors": ["This method's transition states missed our check against measurements: r²SCAN+rVV10 put 18 of 19, mostly of small molecules on silicon and metals, lower against the gas than experiments do, and was off by 0.38 eV on average (76% of their mean size, or 3.7 decades in a rate at 250 °C), and rev-vdW-DF2 by 0.30 eV (59%). A second check judged r²SCAN+rVV10's mean errors by pass marks that we fixed beforehand. Its measurements are mostly of small molecules, and its desorptions mostly of weakly bound ones, near 200 K. The 55 free-energy barriers to desorption from metals were 22% off, mostly too high, which passes, but is no better than guessing one value for all (rev-vdW-DF2 was 30% off, mostly too low, and misses). Without Au and Ag r²SCAN+rVV10's error is 32%, which would miss. The 31 on bare oxides and graphite were 18% off, which passes (rev-vdW-DF2 was 29% off, and misses). The 20 prefactors of desorption were 1.5 decades off, mostly too high, which only just passes, but is no better than guessing one value for all. The 16 free-energy barriers to a first reaction on metals were 26% off, mostly too low, which misses (rev-vdW-DF2 was 26% off, mostly too low, and misses). The 14 free-energy barriers to a layer's decomposition on metals were 51% off, mostly too high, which misses, and is no better than guessing one value for all (rev-vdW-DF2 was 50% off, and misses). The worst was four times too high, in a perfect layer that left its fragments no free site, and 3 more layers gave no value. The 10 chances that a precursor reacts at a collision were 4.2 decades off, too high in 8, which misses, and is no better than guessing one value for all (rev-vdW-DF2 was 4.0 decades off, too high in 8, and misses). About half of those references are our estimates from the dose that saturates a face, whereas the calculation is for its best site. The 12 chances that H₂ or CH₄ reacts at a collision with a metal were 1.6 decades off, too high in 12, which passes (rev-vdW-DF2 was 1.0 decades off, too high in 10, and passes). The 43 full layers' densities were 27% off, which misses. On metals the outcome was right for 42 of 43 molecules that react on heating, and 18 of 27 that leave whole, which misses. Another 5 of its slowest cases hadn't ended. No rate was checked for a precursor of Mo, Ru or Hf, on a native oxide, or for any precursor on a layer.", "In r²SCAN+rVV10, 39 bound states moved by 0.02 eV on average (1% of the binding), and by 0.2 eV at most. The tops of 34 fastest reactions moved by 0.11 eV (11% of the barrier): four were lower by 0.1 to 0.5 eV, and three were higher, the worst by 0.8 and 1.2 eV. Once a slower reaction's top fell by 0.5 eV, which made it the fastest. Both searches share their potentials and their rules for sites, so they can miss the same path.", "Outside the rates, energies are electronic ones, extrapolated to no smearing, with no zero-point, thermal or entropy terms and no spin–orbit coupling. They hold for this slab and coverage, and the slab's size wasn't varied for this case.", "The face is one ideal slab, without steps, defects or impurities other than any that its description names, and it carries one such molecule in each cell.", "These are calculated steps on ideal slabs, and no forecast of whether or where a film grows, even where the methods agree. A rule that we built on such steps called 22 of 50 published cases of selective deposition rightly (44%), where always saying “no selectivity” gets 25."], "doubts": ["This is one patch of 1.2 nm² of one glass, whose sites differ from each other and from other patches'."], "binding": {"value": {"quantity": "adsorption energy, which is negative where it binds. With its sign turned it's the barrier to desorption, if none lies in the way of adsorption", "eV": {"r²SCAN+rVV10": -1.5, "HSE06-D3(BJ)": -1.51, "optB88-vdW": -1.49, "rev-vdW-DF2": -1.31, "ωB97M-V": -1.59}, "agreement": "The slab's 5 methods with dispersion agree on the sign, and span 0.28 eV, or 19% of r²SCAN+rVV10's value."}, "relaxed_poses_above_the_lowest_in_r²SCAN+rVV10_eV": "0.00, 0.00, 0.01, 0.34, 0.35, 0.40. These are the relaxations' own energies, before any search for a lower magnetic state.", "held_by": "1 bond between its N and the face's Hf and 1 hydrogen bond between its H and the face's O", "shortest_distances_Å": {"its N to the face's Hf": 2.46, "its H to the face's O": 2.23}, "states": {"the surface alone": {"bonded_neighbours_Å": {"Hf73": "O59 1.95, O63 2.05, O76 2.08, O77 2.09, O66 2.20, O67 2.23"}, "bader_charges_e": {"Hf73": 2.67}, "gap_eV": {"r²SCAN+rVV10": 4.29, "HSE06-D3(BJ)": 5.31}, "band_edges_from_the_vacuum_eV": {"r²SCAN+rVV10": {"highest_filled": -5.69, "lowest_empty": -1.4}, "HSE06-D3(BJ)": {"highest_filled": -6.39, "lowest_empty": -1.07}}, "dipole_e_Å": 0.45}, "the free molecule": {"bonded_neighbours_Å": {"N107": "C108 1.32, C106 1.36", "N109": "H113 1.01, C108 1.34, N110 1.35", "N110": "C106 1.32, N109 1.35"}, "bader_charges_e": {"N107": -1.18, "N109": -0.85, "N110": -0.7}, "homo_lumo_gap_eV": {"r²SCAN+rVV10": 6.06, "HSE06-D3(BJ)": 6.96}}, "the bound molecule": {"bonded_neighbours_Å": {"Hf73": "O59 2.01, O63 2.07, O76 2.07, O77 2.11, O66 2.23, O67 2.28, N110 2.46", "N107": "C108 1.33, C106 1.35", "N109": "H113 1.02, C108 1.34, N110 1.35", "N110": "C106 1.33, N109 1.35, Hf73 2.46"}, "bader_charges_e": {"Hf73": 2.7, "N107": -1.19, "N109": -0.85, "N110": -0.79, "sum over the atoms from the gas": 0.03}, "gap_eV": {"r²SCAN+rVV10": 3.99, "HSE06-D3(BJ)": 5.15}, "dipole_e_Å": 0.53}}, "vibrations": {"method": "r²SCAN+rVV10, harmonic, with imaginary wavenumbers written as negative", "moving_atoms": "C2H3N3", "zero_point_energy_less_the_reactants_eV": 0.05, "wavenumbers_per_cm": [3464, 3256, 3240, 1529, 1481, 1372, 1319, 1264, 1196, 1161, 1101, 1014, 968, 908, 868, 704, 695, 645, 189, 179, 131, 102, 74, 69]}, "positions_Å": "O59 6.98 -0.35 13.55; O63 8.85 1.69 14.17; O66 6.58 1.93 15.15; O67 8.25 -2.06 14.86; Hf73 7.95 0.17 15.23; O76 9.96 -0.32 15.37; O77 6.43 -0.17 16.66; C106 10.05 1.75 17.50; N107 10.31 2.96 18.05; C108 9.18 3.62 17.88; N109 8.27 2.84 17.27; N110 8.82 1.64 17.01; H111 10.76 0.95 17.43; H112 8.98 4.64 18.16; H113 7.35 3.06 16.91"}, "reactions": [{"sort": "condensation of its N–H with the face's O–H group", "equation": "OH* + triazole → C₂H₂N₃* + H₂O", "reacting_bonds": {"where_the_path's_search_began": "in place of an OH bonded to one Hf, with the acid's other N binding", "bonds_to_form": ["H113–O100", "Hf71–N110"], "bonds_to_break": ["N109–H113"], "bonds_free_to_break_or_stay": ["Hf71–O100"]}, "outcome": "One saddle was found on the path. Another proposed path has a saddle 0.14 eV lower in r²SCAN+rVV10, but was passed over, as its product was poorer or its other stages higher or not found.", "values": [{"quantity": "barrier, from the bound molecule to the highest saddle", "eV": {"r²SCAN+rVV10": 0.68, "HSE06-D3(BJ)": 0.71, "optB88-vdW": 0.73, "rev-vdW-DF2": 0.65, "ωB97M-V": 0.85}, "agreement": "The slab's 5 methods with dispersion span 0.20 eV, or 29% of r²SCAN+rVV10's value."}, {"quantity": "energy of the highest saddle, from the reactants apart", "eV": {"r²SCAN+rVV10": -0.83, "HSE06-D3(BJ)": -0.8, "optB88-vdW": -0.76, "rev-vdW-DF2": -0.66, "ωB97M-V": -0.75}, "agreement": "The slab's 5 methods with dispersion agree on the sign, and span 0.17 eV, or 20% of r²SCAN+rVV10's value."}, {"quantity": "reaction energy with all the products on the surface, from the reactants apart", "eV": {"r²SCAN+rVV10": -0.89, "HSE06-D3(BJ)": -0.89, "optB88-vdW": -0.81, "rev-vdW-DF2": -0.7, "ωB97M-V": -0.89}, "agreement": "The slab's 5 methods with dispersion agree on the sign, and span 0.19 eV, or 21% of r²SCAN+rVV10's value."}, {"quantity": "reaction energy with the by-product in the gas, from the reactants apart", "eV": {"HSE06-D3(BJ)": -0.21, "optB88-vdW": -0.11, "rev-vdW-DF2": -0.06}}, {"quantity": "desorption energy of the by-product, which includes the surface's relaxation afterwards, with no barrier searched for", "eV": {"r²SCAN+rVV10": 0.79, "HSE06-D3(BJ)": 0.67, "optB88-vdW": 0.7, "rev-vdW-DF2": 0.64, "ωB97M-V": 0.78}, "agreement": "The slab's 5 methods with dispersion agree on the sign, and span 0.15 eV, or 19% of r²SCAN+rVV10's value."}], "states": [{"state": "the path's start", "is": "a minimum", "energy_eV": -1.12, "lengths_Å": {"H113–O100": 2.22, "Hf71–N110": 2.42, "N109–H113": 1.02, "Hf71–O100": 2.06}, "bonded_neighbours_Å": {"Hf71": "O100 2.06, O80 2.06, O56 2.08, O70 2.12, O67 2.22, O61 2.28, N110 2.42", "O100": "H101 0.97, Hf71 2.06", "N109": "H113 1.02, C108 1.34, N110 1.34", "N110": "C106 1.32, N109 1.34, Hf71 2.42", "H113": "N109 1.02"}, "bader_charges_e": {"Hf71": 2.73, "O100": -1.27, "N109": -0.84, "N110": -0.78, "H113": 0.5, "sum over the atoms from the gas": 0.04}, "gap_eV": {"r²SCAN+rVV10": 3.88, "HSE06-D3(BJ)": 5.02}, "dipole_e_Å": 0.75}, {"state": "the saddle", "is": "a saddle", "energy_eV": -0.83, "lengths_Å": {"H113–O100": 1.18, "Hf71–N110": 2.34, "N109–H113": 1.32, "Hf71–O100": 2.25}, "angles_deg": {"N109–H113–O100": 152, "Hf71–O100–H113": 99, "O100–Hf71–N110": 72}, "imaginary_wavenumber_per_cm": 442, "bonded_neighbours_Å": {"Hf71": "O80 2.05, O56 2.08, O70 2.11, O67 2.20, O61 2.20, O100 2.25, N110 2.34", "O100": "H101 0.97, H113 1.18, Hf71 2.25", "N109": "H113 1.32, C108 1.33, N110 1.36", "N110": "C106 1.33, N109 1.36, Hf71 2.34", "H113": "O100 1.18, N109 1.32"}, "bader_charges_e": {"Hf71": 2.73, "O100": -1.24, "N109": -0.84, "N110": -0.86, "H113": 0.6}, "gap_eV": {"r²SCAN+rVV10": 4.27, "HSE06-D3(BJ)": 5.36}, "dipole_e_Å": 0.27}, {"state": "the path's end", "is": "a minimum", "energy_eV": -0.89, "lengths_Å": {"H113–O100": 1.01, "Hf71–N110": 2.33, "N109–H113": 1.71, "Hf71–O100": 2.28}, "bonded_neighbours_Å": {"Hf71": "O80 2.05, O70 2.10, O56 2.10, O61 2.17, O67 2.20, O100 2.28, N110 2.33", "O100": "H101 1.00, H113 1.01, Hf71 2.28", "N109": "C108 1.33, N110 1.36", "N110": "C106 1.33, N109 1.36, Hf71 2.33", "H113": "O100 1.01"}, "bader_charges_e": {"Hf71": 2.73, "O100": -1.26, "N109": -0.81, "N110": -0.89, "H113": 0.62}, "gap_eV": {"r²SCAN+rVV10": 4.29, "HSE06-D3(BJ)": 5.39}, "dipole_e_Å": 0.15}, {"state": "the surface after the step", "is": "a minimum", "lengths_Å": {"Hf71–N110": 2.24}, "bonded_neighbours_Å": {"Hf71": "O56 2.02, O80 2.04, O70 2.10, O61 2.14, O67 2.17, N110 2.24", "N109": "C108 1.33, N110 1.37", "N110": "C106 1.34, N109 1.37, Hf71 2.24"}, "bader_charges_e": {"Hf71": 2.7, "N109": -0.81, "N110": -0.91}, "gap_eV": {"r²SCAN+rVV10": 4.3, "HSE06-D3(BJ)": 5.4}, "band_edges_from_the_vacuum_eV": {"r²SCAN+rVV10": {"highest_filled": -6.23, "lowest_empty": -1.93}, "HSE06-D3(BJ)": {"highest_filled": -6.93, "lowest_empty": -1.53}}, "dipole_e_Å": 0.12}, {"state": "the leaving gas", "is": "a molecule of H₂O", "lengths_Å": {"H113–O100": 0.96}, "bonded_neighbours_Å": {"O100": "H101 0.96, H113 0.96", "H113": "O100 0.96"}, "bader_charges_e": {"O100": -1.14, "H113": 0.57}, "homo_lumo_gap_eV": {"r²SCAN+rVV10": 7.22, "HSE06-D3(BJ)": 7.97}}], "vibrations_at_its_top": {"method": "r²SCAN+rVV10, harmonic, with imaginary wavenumbers written as negative", "moving_atoms": "C2H5N3O", "zero_point_energy_less_the_reactants_eV": -0.07, "wavenumbers_per_cm": [3704, 3462, 3238, 3224, 1645, 1533, 1499, 1416, 1312, 1307, 1222, 1185, 1099, 1064, 984, 899, 884, 872, 793, 733, 719, 692, 610, 563, 371, 296, 210, 196, 165, 106, 57, 37, -430]}, "positions_Å": {"the saddle": "O56 6.79 6.84 13.48; O61 8.27 4.72 14.79; O67 7.92 8.74 14.88; O70 5.74 5.49 15.77; Hf71 7.47 6.66 15.44; O80 9.50 6.86 15.57; O100 6.45 7.85 17.06; H101 5.56 7.47 17.18; C106 8.12 4.42 17.97; N107 8.04 4.36 19.31; C108 7.77 5.63 19.64; N109 7.68 6.42 18.57; N110 7.90 5.63 17.49; H111 8.32 3.57 17.33; H112 7.63 5.99 20.65; H113 7.00 7.39 17.99", "the surface after the step": "O56 6.76 6.87 13.46; O61 8.29 4.73 14.81; O67 7.89 8.72 14.89; O70 5.85 5.44 15.86; Hf71 7.49 6.64 15.33; O80 9.50 6.83 15.62; C106 7.40 6.77 18.56; N107 6.76 7.29 19.61; C108 6.05 8.28 19.03; N109 6.22 8.38 17.72; N110 7.11 7.39 17.41; H111 8.07 5.92 18.62; H112 5.41 8.96 19.58"}}, {"sort": "scission of its N–H bond", "equation": "triazole → C₂H₂N₃* + H*, by N–H scission", "reacting_bonds": {"where_the_path's_search_began": "with the molecule's H brought to an O atom bonded to three Hf, and its N to a Hf atom bonded to six O, across the bond between those", "bonds_to_form": ["H113–O66", "N110–Hf73"], "bonds_to_break": ["N109–H113"], "bonds_free_to_break_or_stay": ["O66–Hf73"]}, "outcome": "One saddle was found on the path.", "values": [{"quantity": "barrier, from the bound molecule to the highest saddle", "eV": {"r²SCAN+rVV10": 0.42, "HSE06-D3(BJ)": 0.44, "optB88-vdW": 0.43, "rev-vdW-DF2": 0.4, "ωB97M-V": 0.51}, "agreement": "The slab's 5 methods with dispersion span 0.11 eV, or 26% of r²SCAN+rVV10's value."}, {"quantity": "energy of the highest saddle, from the reactants apart", "eV": {"r²SCAN+rVV10": -1.09, "HSE06-D3(BJ)": -1.08, "optB88-vdW": -1.06, "rev-vdW-DF2": -0.9, "ωB97M-V": -1.08}, "agreement": "The slab's 5 methods with dispersion agree on the sign, and span 0.19 eV, or 17% of r²SCAN+rVV10's value."}, {"quantity": "reaction energy with all the products on the surface, from the reactants apart", "eV": {"r²SCAN+rVV10": -1.15, "HSE06-D3(BJ)": -1.18, "optB88-vdW": -1.12, "rev-vdW-DF2": -0.95, "ωB97M-V": -1.22}, "agreement": "The slab's 5 methods with dispersion agree on the sign, and span 0.27 eV, or 23% of r²SCAN+rVV10's value."}], "states": [{"state": "the saddle", "is": "a saddle", "energy_eV": -1.09, "lengths_Å": {"H113–O66": 1.19, "N110–Hf73": 2.37, "N109–H113": 1.31, "O66–Hf73": 2.33}, "angles_deg": {"N109–H113–O66": 156, "Hf73–O66–H113": 96, "O66–Hf73–N110": 73}, "imaginary_wavenumber_per_cm": 633, "bonded_neighbours_Å": {"O66": "H113 1.19, Hf74 2.09, Hf52 2.28, Hf73 2.33", "Hf73": "O59 2.03, O76 2.05, O63 2.07, O77 2.12, O67 2.23, O66 2.33, N110 2.37", "N109": "H113 1.31, C108 1.33, N110 1.36", "N110": "C106 1.33, N109 1.36, Hf73 2.37", "H113": "O66 1.19, N109 1.31"}, "bader_charges_e": {"O66": -1.34, "Hf73": 2.7, "N109": -0.85, "N110": -0.87, "H113": 0.59, "sum over the atoms from the gas": -0.09}, "gap_eV": {"r²SCAN+rVV10": 4.29, "HSE06-D3(BJ)": 5.4}, "dipole_e_Å": 0.25}, {"state": "the path's end", "is": "a minimum", "energy_eV": -1.15, "lengths_Å": {"H113–O66": 1.02, "N110–Hf73": 2.36, "N109–H113": 1.66, "O66–Hf73": 2.35}, "bonded_neighbours_Å": {"O66": "H113 1.02, Hf74 2.15, Hf52 2.30, Hf73 2.35", "Hf73": "O59 2.04, O76 2.05, O63 2.07, O77 2.13, O67 2.24, O66 2.35, N110 2.36", "N109": "C108 1.33, N110 1.37", "N110": "C106 1.34, N109 1.37, Hf73 2.36", "H113": "O66 1.02"}, "bader_charges_e": {"O66": -1.34, "Hf73": 2.71, "N109": -0.84, "N110": -0.88, "H113": 0.61, "sum over the atoms from the gas": -0.13}, "gap_eV": {"r²SCAN+rVV10": 4.31, "HSE06-D3(BJ)": 5.43}, "dipole_e_Å": 0.14}]}], "rates": {"about": "Rates are by transition-state theory, from each named method's energies on r²SCAN+rVV10's structures, with a value for each temperature. The spread is the range of the methods' logarithms. rev-vdW-DF2 and optB88-vdW are close kin, so their agreement shows little. Gases are ideal, with their translation, rigid rotation, symmetry number and spin. Calculated vibrations are r²SCAN+rVV10's harmonic ones, of the whole molecule and of the surface's light atoms that it engages. A small imaginary one counts as real, and any under 50 cm⁻¹ is raised to that. Estimated vibrations come from a rule of ours, which turns a gas's rigid motions into soft vibrations and is fitted to calculated ones, so their prefactors are only typical ones. On 919 calculated states, most of them outside that fit, it misses the free energy's thermal part by 12% on average (about 13-fold in a rate at 280 °C), and by far more with bulky ligands, so it's shifted to match a like calculated state where there is one. Every site is taken to cover 0.2 nm², to match the calculated one, to ignore its neighbours and to trap each molecule that strikes it while it's empty. Desorption follows from that by detailed balance. “At once” marks a constant over kT/h, about 10¹³ s⁻¹, where this theory fails and no spread is given. A reaction's rate is how fast an unreacted site is converted for good, if that were its only reaction. A product can fall back until its by-product leaves, or until a further step uses it up, which is assumed to take a second. Only the time that a site spends unreacted is counted, so a rate can exceed that step's. The rate includes the wait for a molecule, so it can't exceed the collisions, and methods that all reach that limit may still differ on the barrier. Tunnelling, other conformers and a weakly bound molecule's free gliding are left out, so the spread isn't the whole error. These are single steps on an ideal face, and not rates of growth.", "celsius": [150, 250, 350, 450], "gas_pressure_Pa": 10, "log10_collisions_with_a_site_per_second": [4.5, 4.4, 4.4, 4.4], "the_whole_molecule": {"vibrations": "calculated", "entropy_of_adsorption_J_per_mol_K_at_250_C_and_1_bar": -174, "desorption": {"log10_prefactor_per_second_at_250_C": 17.3, "arrhenius_activation_energy_eV_at_250_C": {"r²SCAN+rVV10": 1.39, "rev-vdW-DF2": 1.19, "optB88-vdW": 1.38, "HSE06-D3(BJ)": 1.4, "ωB97M-V": 1.48}, "log10_rate_constant_per_second": {"r²SCAN+rVV10": [0.7, 3.9, 6.1, 7.6], "rev-vdW-DF2": [3.1, 5.8, 7.7, 9.0], "optB88-vdW": [0.9, 4.1, 6.2, 7.7], "HSE06-D3(BJ)": [0.6, 3.8, 6.0, 7.5], "ωB97M-V": [-0.3, 3.1, 5.3, 7.0], "spread": [3.4, 2.7, 2.4, 2.0]}}, "log10_share_of_sites_taken_if_it_did_not_react": {"r²SCAN+rVV10": [0.0, -0.1, -1.7, -3.2], "rev-vdW-DF2": [0.0, -1.4, -3.3, -4.6], "optB88-vdW": [0.0, -0.2, -1.8, -3.3], "HSE06-D3(BJ)": [0.0, -0.1, -1.6, -3.2], "ωB97M-V": [0.0, 0.0, -1.0, -2.6], "spread": [0.0, 1.4, 2.3, 2.0]}}, "reactions": [{"equation": "OH* + triazole → C₂H₂N₃* + H₂O", "vibrations": "calculated", "over_its_transition_state_from_the_bound_molecule": {"log10_prefactor_per_second_at_250_C": 12.8, "arrhenius_activation_energy_eV_at_250_C": {"r²SCAN+rVV10": 0.57, "rev-vdW-DF2": 0.54, "optB88-vdW": 0.62, "HSE06-D3(BJ)": 0.61, "ωB97M-V": 0.74}, "log10_rate_constant_per_second": {"r²SCAN+rVV10": [6.0, 7.3, 8.1, 8.8], "rev-vdW-DF2": [6.3, 7.6, 8.4, 9.0], "optB88-vdW": [5.3, 6.8, 7.7, 8.4], "HSE06-D3(BJ)": [5.5, 6.9, 7.9, 8.5], "ωB97M-V": [3.9, 5.6, 6.8, 7.6], "spread": [2.4, 2.0, 1.6, 1.4]}}, "log10_reverse_rate_constant_per_second": {"r²SCAN+rVV10": ["at once", "at once", "at once", "at once"], "rev-vdW-DF2": ["at once", "at once", "at once", "at once"], "optB88-vdW": ["at once", "at once", "at once", "at once"], "HSE06-D3(BJ)": ["at once", "at once", "at once", "at once"], "ωB97M-V": [12.6, 12.7, 12.8, 12.9]}, "desorption_of_its_by_product": {"log10_prefactor_per_second_at_250_C": 17.2, "arrhenius_activation_energy_eV_at_250_C": {"r²SCAN+rVV10": 0.68, "rev-vdW-DF2": 0.53, "optB88-vdW": 0.59, "HSE06-D3(BJ)": 0.56, "ωB97M-V": 0.67}, "log10_rate_constant_per_second": {"r²SCAN+rVV10": [9.1, 10.6, 11.7, 12.4], "rev-vdW-DF2": [10.9, 12.1, 12.9, "at once"], "optB88-vdW": [10.2, 11.5, 12.4, 13.0], "HSE06-D3(BJ)": [10.5, 11.8, 12.6, "at once"], "ωB97M-V": [9.2, 10.7, 11.7, 12.5], "spread": [1.8, 1.2, null]}}, "log10_chance_that_a_colliding_molecule_reacts_before_it_leaves": {"rev-vdW-DF2": [-0.4, -0.7], "HSE06-D3(BJ)": [0.0, 0.0, 0.0]}, "log10_rate_per_site_per_second_if_it_were_the_only_reaction": {"rev-vdW-DF2": [3.4, 4.0, 3.7], "optB88-vdW": [1.8], "HSE06-D3(BJ)": [2.8, 4.4, 4.4, 4.3], "ωB97M-V": [0.5, 3.5]}}, {"equation": "triazole → C₂H₂N₃* + H*, by N–H scission", "note": "By r²SCAN+rVV10 at 150 °C its product mostly falls back, so its rate rests on the assumed further step, and would be higher if that is quicker.", "vibrations": "calculated and estimated", "over_its_transition_state_from_the_bound_molecule": {"log10_prefactor_per_second_at_250_C": 12.8, "log10_rate_constant_per_second": {"r²SCAN+rVV10": [9.0, 9.7, 10.2, 10.6], "rev-vdW-DF2": [9.2, 9.9, 10.3, 10.7], "optB88-vdW": [8.9, 9.6, 10.1, 10.5], "HSE06-D3(BJ)": [8.8, 9.6, 10.1, 10.5], "ωB97M-V": [7.9, 8.8, 9.5, 9.9], "spread": [1.3, 1.1, 0.8, 0.8]}}, "log10_rate_per_site_per_second_if_it_were_the_only_reaction": {"r²SCAN+rVV10": [-3.5, -3.0, -5.5], "rev-vdW-DF2": [-3.6, -4.4, -5.9, -6.9], "optB88-vdW": [-3.8, -3.3, -4.5, -5.7], "HSE06-D3(BJ)": [-3.3, -2.8, -4.0, -5.3], "ωB97M-V": [-3.8, -3.2, -3.7, -5.0]}}]}, "run_times": ["placing of the adsorbate's starts, by geometry alone: 3 s on 4 vCPUs (AMD EPYC).", "relaxations with a learned potential, and not DFT, 2 runs (113 atoms): 1 to 54 s each on one shared H100.", "anneals by molecular dynamics, and relaxations with a learned potential, and not DFT, 3 runs (110 to 113 atoms): 31 to 53 s each on one shared H100.", "search for poses with the learned potential PET-MAD-S 1.6.0 and D3 (113 atoms): 1,752 s on 16 vCPUs (AMD EPYC).", "r²SCAN+rVV10 relaxation, with the learned potential PET-MAD choosing the steps, 11 runs (105 to 113 atoms): 46 to 738 s each on 16 vCPUs (AMD EPYC, Intel Xeon).", "r²SCAN+rVV10 single point, with a search for lower electronic states, 12 runs (105 to 113 atoms): 84 to 2,044 s each on 16 vCPUs (AMD EPYC, Intel Xeon).", "r²SCAN+rVV10 relaxation of a molecule in the DFT code, with the learned potential PET-MAD choosing the steps, 2 runs (3 to 8 atoms): 30 to 40 s each on 8 vCPUs (Intel Xeon).", "r²SCAN+rVV10 single point of a molecule in the DFT code, with a search for lower electronic states, 2 runs (3 to 8 atoms): 23 to 40 s each on 8 vCPUs (AMD EPYC, Intel Xeon).", "search for the step's paths with the learned potential PET-MAD and D3(BJ), 2 runs (113 atoms): 4,835 to 5,911 s each on 16 vCPUs (Intel Xeon).", "first guesses at the step's saddles with the learned potential PET-MAD and D3(BJ), 2 runs (113 atoms): 275 to 365 s each on 16 vCPUs (Intel Xeon).", "searches for saddles and their ends with a learned potential, and not DFT, 6 runs (113 atoms): 13 to 317 s each on one shared H100.", "turning groups about their bonds, with no energies, 2 runs: 1 s each on 4 vCPUs (AMD EPYC).", "checks of the proposed structures with the learned potential PET-MAD and D3(BJ), 2 runs (113 atoms): 214 to 455 s each on 8 vCPUs (AMD EPYC).", "r²SCAN+rVV10 search for saddles and their ends in the DFT code, with the learned potential PET-MAD choosing the steps, 2 runs (113 atoms): 2,406 to 2,437 s each on 32 vCPUs (Intel Xeon).", "rev-vdW-DF2 single point of a molecule in the DFT code, with a search for lower electronic states, 2 runs (3 to 8 atoms): 8 to 18 s each on 8 vCPUs (AMD EPYC).", "optB88-vdW single point of a molecule in the DFT code, with a search for lower electronic states, 2 runs (3 to 8 atoms): 8 to 40 s each on 8 vCPUs (AMD EPYC, Intel Xeon).", "HSE06-D3(BJ) single point of a molecule in the DFT code, with a search for lower electronic states, 2 runs (3 to 8 atoms): 9 to 42 s each on 8 vCPUs (AMD EPYC, Intel Xeon).", "ωB97M-V single point of a molecule in the DFT code, with a search for lower electronic states, 2 runs (3 to 8 atoms): 27 to 53 s each on 8 vCPUs (AMD EPYC).", "rev-vdW-DF2 single point, with a search for lower electronic states, 2 runs (105 to 113 atoms): 45 to 59 s each on 16 vCPUs (AMD EPYC).", "optB88-vdW single point, with a search for lower electronic states, 2 runs (105 to 113 atoms): 53 to 61 s each on 16 vCPUs (AMD EPYC).", "HSE06-D3(BJ) single point, with a search for lower electronic states (105 atoms): 22 s on one H200.", "ωB97M-V single point, with a search for lower electronic states (105 atoms): 43 s on one H200.", "rev-vdW-DF2 single points on 3 structures in the DFT code, with a search for lower electronic states (113 atoms): 155 s on 16 vCPUs (AMD EPYC).", "optB88-vdW single points on 3 structures in the DFT code, with a search for lower electronic states (113 atoms): 547 s on 16 vCPUs (Intel Xeon).", "HSE06-D3(BJ) single points on 3 structures in the DFT code, with a search for lower electronic states (113 atoms): 1,882 s on 16 vCPUs (AMD EPYC).", "ωB97M-V single points on 3 structures in the DFT code, with a search for lower electronic states (113 atoms): 7,528 s on 16 vCPUs (Intel Xeon).", "rev-vdW-DF2 single points on 4 structures in the DFT code, with a search for lower electronic states (113 atoms): 254 s on 16 vCPUs (AMD EPYC).", "optB88-vdW single points on 4 structures in the DFT code, with a search for lower electronic states (113 atoms): 362 s on 16 vCPUs (AMD EPYC).", "HSE06-D3(BJ) single points on 4 structures in the DFT code, with a search for lower electronic states (113 atoms): 5,314 s on 16 vCPUs (Intel Xeon).", "ωB97M-V single points on 4 structures in the DFT code, with a search for lower electronic states (113 atoms): 15,604 s on 16 vCPUs (Intel Xeon).", "r²SCAN+rVV10 force constants by finite differences in the DFT code, 10 runs (105 to 113 atoms): 209 to 1,171 s each on 16 vCPUs (AMD EPYC, Intel Xeon).", "r²SCAN+rVV10 force constants by finite differences in the DFT code, 2 runs (3 to 8 atoms): 230 to 388 s each on 8 vCPUs (Intel Xeon).", "HSE06-D3(BJ) single point, with a search for lower electronic states (113 atoms): 493 s on 16 vCPUs (AMD EPYC).", "ωB97M-V single point, with a search for lower electronic states (113 atoms): 4,477 s on 16 vCPUs (Intel Xeon)."]}